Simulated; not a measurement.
{"formula": "FePd6Cu2", "space_group": "C2/m", "property": "electric field gradients and quadrupole couplings", "method": {"name": "r²SCAN", "program": "our DFT code", "known_error": "In our tests on 74 crystals, none a known magnet or with a U, 83 quadrupole couplings lay typically 10% from the measured ones, but small ones can be far off, and in four salts with nearly degenerate d orbitals Fe's Mössbauer splittings were mostly 1.6 to 3 times too large."}, "notes": ["The gradients are for atoms at rest. Vzz is the tensor's principal value of largest size. A coupling is the size of eQVzz/h, for the isotope's tabulated quadrupole moment Q (Stone, IAEA, INDC(NDS)-0833, 2021). A site's number counts its element's sites in the structure's order.", "The gradients are those of the magnetic state, whose order, uneven filling of the orbitals or slight distortion can give a site a gradient or an asymmetry that the structure's symmetry forbids. Where it makes a site's atoms differ, the largest is given. An NQR line leaves out the hyperfine field of that order, which would split it.", "The remaining notes are on the crystal's structure and ground state.", "r²SCAN puts the magnetic metals Cr, Fe and Co too low in energy beside many of their compounds, so one that has been made can seem unstable, most of all where that element is among its competing phases.", "r²SCAN can give a metal moments that are too large, or that the real one lacks, and can choose the wrong order."], "caution": "Some of these results are doubtful; see the notes after them.", "values": {"sites": {"Fe": {"Vzz_1e21_V_per_m2": -2.84, "asymmetry": 0.56}, "Pd1": {"Vzz_1e21_V_per_m2": 5.08, "asymmetry": 0.01, "isotope": "105Pd", "quadrupole_coupling_size_MHz": 81.0, "highest_NQR_line_MHz": 24.3}, "Pd2": {"Vzz_1e21_V_per_m2": -1.24, "asymmetry": 0.38, "isotope": "105Pd", "quadrupole_coupling_size_MHz": 19.9, "highest_NQR_line_MHz": 5.8}, "Pd3": {"Vzz_1e21_V_per_m2": 3.93, "asymmetry": 0.34, "isotope": "105Pd", "quadrupole_coupling_size_MHz": 62.7, "highest_NQR_line_MHz": 18.4}, "Cu": {"Vzz_1e21_V_per_m2": -1.18, "asymmetry": 0.04, "Vzz_axis": "at 45° to its shortest bond (to Pd)", "isotope": "63Cu", "quadrupole_coupling_size_MHz": 6.28, "highest_NQR_line_MHz": 3.14}}}, "structure": {"cell": {"a": 8.327, "b": 3.914, "c": 7.995, "beta": 104.96}, "sites": [["Fe", "2a", 0, 0, 0], ["Pd", "4i", 0.0024, 0, 0.3205], ["Pd", "4i", 0.3338, 0, 0.4444], ["Pd", "4i", 0.338, 0, 0.1035], ["Cu", "4i", 0.3281, 0, 0.7748]], "relaxed_in": "r²SCAN", "starting_structure": "a calculated one from the Alexandria database"}, "ground_state": {"method": "r²SCAN", "program": "our DFT code", "energy_above_hull_meV_per_atom": 26, "magnetic_order": "ferromagnetic"}, "notes_on_the_results": {"notes": ["By Löwdin's projections, Cu's d orbitals hold 9.77 electrons, and dxy + dx²−y² − (dxz + dyz)/2 − dz² is −0.01, with z along the axis of Vzz. These counts move charge from anions to cations, so they compare only between sites with like neighbours, and to about 0.03 electron. A positive imbalance makes Vzz more positive, but uneven p orbitals, which aren't counted, often outweigh it.", "The gradient at Pd1, Pd2 and Pd3 is what is left of large parts that cancel. In our repeats of gradients over 0.3 × 10²¹ V/m² that passed our other checks, our DFT code's and VASP's sizes differed by over a quarter at 3 of 36 sites of Pd and 12 of 55 of Pt.", "At Fe, Pd1, Pd2 and Pd3, a coarser mesh of k-points may change the gradient by up to a quarter, or by 0.04 × 10²¹ V/m² where it is small.", "The remaining notes are on the crystal's structure and ground state.", "The crystal lies 26 meV per atom above another structure of this formula, one built by analogy with a form of FeNi₂Pd₆, in space group Fmmm."]}, "run_times": {"this_property": ["Our DFT code, r²SCAN single point with electric field gradients, 2 runs (9 atoms, spin-polarised): 70 s (1,536 k-points) and 3.8 min (3,456 k-points) on 16 vCPUs (AMD EPYC).", "Our DFT code, r²SCAN single point (9 atoms, 784 k-points, spin-polarised): 93 s on 16 vCPUs (Intel Xeon).", "Together these used 1.7 vCPU-hours."]}}